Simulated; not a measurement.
{"formula": "Np2H2SeS", "space_group": "P-3m1", "property": "Bader charges", "method": {"name": "r²SCAN, with Bader's analysis of the density", "program": "our DFT code", "known_error": "In our tests on over 100 crystals, our DFT code's and VASP's mean charges of an element differed by 0.01 e in the median, and by about 0.3 e at most, in perchlorates, where our DFT code's match a calculation with all the electrons."}, "notes": ["A Bader charge is not an oxidation state: in a salt it's usually smaller, and in an alloy it also counts how the atoms share the space.", "Our own script averages the atoms' charges, and gives any maximum of the density on a bond between two like atoms of a non-metal or metalloid to those atoms.", "The values leave out spin–orbit coupling.", "The remaining notes are on the crystal's structure and ground state.", "A partly filled 5f shell has several states in r²SCAN, and a calculation can end in one that is up to 0.1 eV per atom above the lowest, with another gap and another ranking of the magnetic orders.", "The ground state's moments on neptunium are the spins alone, without the orbital moments that spin–orbit coupling brings. The real moments on neptunium, and their order, may be quite different, or they may vanish.", "r²SCAN puts the filled 5f levels of neptunium too high and the empty ones too low, so the real gap may be much wider than r²SCAN's.", "The ground state's two gaps alone don't show whether spin–orbit coupling has inverted the bands.", "With spin–orbit coupling a gap in r²SCAN is usually too narrow, unless the bands are inverted, so it needn't be nearer the real one than the gap without.", "r²SCAN can choose the wrong magnetic order, or give one to a crystal that really has none."], "structure": {"cell": {"a": 3.946, "c": 7.704}, "sites": [["Np", "2d", "1/3", "2/3", 0.2616], ["H", "2d", "1/3", "2/3", 0.739], ["Se", "1a", 0, 0, 0], ["S", "1b", 0, 0, 0.5]], "relaxed_in": "r²SCAN", "starting_structure": "a calculated one from the Alexandria database"}, "values": {"mean_charges_e": {"Np": 1.81, "H": -0.59, "Se": -1.18, "S": -1.27}, "mean_basin_volumes_Å3": {"Np": 19.7, "H": 7.0, "Se": 27.2, "S": 23.3}}, "ground_state": {"method": "r²SCAN", "program": "our DFT code", "energy_above_hull_meV_per_atom": 0, "magnetic_order": "antiferromagnetic"}, "run_times": {"this_property": ["Our DFT code, r²SCAN single point with Bader charges (12 atoms, 225 k-points, spin-polarised): 87 s on 4 vCPUs (Intel Xeon)."]}}